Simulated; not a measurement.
{"formula": "CsTc(PO4)2", "space_group": "R-3", "property": "relaxed structure and formation energy", "method": {"name": "r²SCAN", "program": "dft", "known_error": "On oxides and halides in our tests, it missed measured formation enthalpies by 0.07 eV per atom and volumes by 1% on average. Its competing phases and elements may have used any of our builds. Put on one zero, their energies agreed within 0.13 meV per atom in nine of ten, but about one magnetic run in fifty ended in another state."}, "notes": ["A learned potential took the relaxation's first steps, and DFT finished it. No distortion of lower symmetry was looked for, except any that an order of spins or orbitals brings, so the crystal may be unstable against one.", "The hull is built from a list of measured and predicted phases of these elements, in the same method. Most of those were relaxed by a learned potential and then loosely by DFT, which in a few left the potential's cell as it was.", "In our tests the cohesive energies of 22 transition metals missed by 0.4 eV per atom on average, and a compound carries its elements' errors in proportion.", "The density takes Tc's mass number as 98.", "The states at the Fermi level are averaged over about 0.1 eV.", "A label such as O1 counts that element's sites, in the structure's order.", "The formation energy is relative to bcc Cs, hcp Tc, black P (measured enthalpies usually start from red P or else from white P, which lies higher) and O₂ molecules.", "Our list of phases has no other structure of this formula, so none was compared.", "Technetium has no stable isotope, so this crystal is radioactive.", "Without a U, r²SCAN can turn an insulating oxide or halide with moments into a metal.", "r²SCAN can give a metal moments that are too large, or that the real one lacks, and can choose the wrong order."], "caution": "Some of these results are doubtful; see the notes after them.", "values": {"formation_energy_eV_per_atom": -2.153, "energy_above_hull_meV_per_atom": 25, "cohesive_energy_eV_per_atom": 5.19, "band_gap_eV": 0.0, "states_at_fermi_level_per_eV_per_atom": 0.17, "unenhanced_sommerfeld_coefficient_mJ_per_K2_per_mol_of_atoms": 0.4, "density_g_per_cm3": 3.71, "volume_Å3_per_atom": 15.69, "magnetic_order": "ferromagnetic", "kind_of_order_is_decided_in_this_method": false, "net_moment_μB_per_formula_unit": 2.0, "dimensions_of_bonding": 3, "is_polar": false, "nearest_neighbours_Å": {"P–O": 1.48, "Tc–O": 1.94, "Cs–O": 3.14}, "neighbours": {"Cs": "6 O at 3.14 Å [CsO₆ octahedron, angles 78 to 102°; 6 more O at 3.92 Å]", "Tc": "6 O at 1.94 Å [TcO₆ octahedron]", "P": "4 O (1 at 1.48 and 3 at 1.56 Å)", "O1": "1 P at 1.48 Å and 3 Cs at 3.14 Å", "O2": "1 P at 1.56 Å and 1 Tc at 1.94 Å (P–O–Tc 140°)"}, "lowest_mixture_of_other_formulas": [{"formula": "TcP2O7", "space_group": "P2_1", "share_of_atoms": 0.556, "formation_energy_eV_per_atom": -2.136, "structure_is_by_analogy": true}, {"formula": "CsPO3", "space_group": "P2_1/c", "share_of_atoms": 0.278, "formation_energy_eV_per_atom": -2.452, "structure_is_from": "the Materials Project"}, {"formula": "CsTcO4", "space_group": "Pnma", "share_of_atoms": 0.167, "formation_energy_eV_per_atom": -1.86, "structure_is_from": "the Materials Project"}], "energy_above_that_mixture_meV_per_atom": 25}, "structure": {"cell": {"a": 4.875, "c": 27.444}, "sites": [["Cs", "3a", 0, 0, 0], ["Tc", "3b", 0, 0, 0.5], ["P", "6c", 0, 0, 0.2286], ["O", "6c", 0, 0, 0.2827], ["O", "18f", 0.0168, 0.3932, 0.8744]], "relaxed_in": "r²SCAN", "before_relaxation": {"source": "a calculated one from the Alexandria database", "space_group": "R-3", "cell": {"a": 4.985, "c": 27.688}, "sites": [["Cs", "3a", 0, 0, 0], ["Tc", "3b", 0, 0, 0.5], ["P", "6c", 0, 0, 0.2284], ["O", "6c", 0, 0, 0.2825], ["O", "18f", 0.0174, 0.404, 0.8744]]}}, "notes_on_the_results": {"notes": ["Through its 6 O, Tc shares corners with 6 P. Through its 4 O, P shares corners with 3 Tc. That count leaves out Cs.", "The magnetic order is undecided, since the lowest states are too close to rank with confidence.", "The Tc ions lie on a symmetry axis and, by a rough count from the net moment, may have their d level partly filled. Uniform strains that split it led to no clearly lower state, but no run started from a Jahn–Teller distortion that alternates from ion to ion. So r²SCAN could have missed a gap that needs such a distortion, or an order of the orbitals or charges.", "Its Fermi level lies about 0.5 eV below a gap of about 0.6 eV, with 1 hole between them for every 12 atoms."]}, "run_times": {"relaxation_and_ground_state": ["The learned potential PET-MAD, first guess at the structure, which DFT may not use (12 atoms): 11 s on 4 vCPUs (Intel Xeon).", "r²SCAN single point, 7 runs (12 atoms): from 8 s (108 k-points, light settings) to 19 s (64 k-points, spin-polarised, light settings) on 4 vCPUs (Intel Xeon), summing to 87 s.", "r²SCAN single point, 4 runs (spin-polarised): from 10 s to 21 s (both of those: 24 atoms, 64 k-points, light settings) on 16 vCPUs (Intel Xeon), summing to 60 s.", "r²SCAN relaxation, 3 runs (12 atoms, spin-polarised): from 12 s (242 k-points, 6 steps) to 81 s (480 k-points, 2 steps) on 16 vCPUs, summing to 2.4 min.", "r²SCAN single point with band energies, 3 runs (12 atoms, 500 k-points, spin-polarised): from 12 s (bands at 34 k-points) to 22 s (bands at 246 k-points) on 16 vCPUs, summing to 52 s.", "Together these used 75 vCPU-minutes."]}}